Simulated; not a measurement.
{"material": "amorphous SiO₂/largely crystalline HfO₂ with an oxide layer of 75% Li and 25% Na", "family": "dipole layers between amorphous silica and largely crystalline hafnia", "design": {"dopant": "Li", "codopant": "Na", "share": 25}, "added_cations_1e14_per_cm2": {"Li": 5.44, "Na": 1.81}, "method": "Learned potentials made this structure. NEP89 quenched the two films, and PET-MAD relaxed them, and then, with every mass set to 25 u, melted the middle of the stack at 5000 K, held it at 3200 K for 4.5 ps, cooled it to 1400 K in 9 ps and then to 100 K, and relaxed it. r²SCAN at 500 eV (PAW, Γ point, dipole correction) then relaxed it for up to 12 steps, towards 0.12 eV/Å. Atoms tagged 0 stayed where the potentials put them, and those tagged 2 moved as one body. The undoped stacks' and crystalline oxides' values were calculated beforehand in the DFT code, with the same PAW files. A threshold shift is the vacuum step of a blank, which is the same stack with a layer of HfO₂, less this stack's.", "check_against_measurements": "This method missed its check: for six elements, differences between mean shifts were 0.32 V off, where 0.25 was allowed and predicting no change gives 0.44. That supports a large change's direction, and not its size. The other quantities are unchecked. No measured shift was compared for Li. No measured shift was compared for Na.", "limits": "There is no silicon channel, gate metal or fixed charge, and the layer was put at the interface by hand. The potentials have no explicit long-range electrostatics. PET-MAD's energies favour large dipoles more than r²SCAN's do, so it probably exaggerates differences between layers. The slab's free faces can set its gap. The melt's height is fixed by an assumed volume for each oxide, which the added thickness mostly repeats.", "note": "This is one small glass. Its step scatters from glass to glass by 0.6 to 1.2 V, depending on the layer, so only the mean of many is a prediction. A state's shares are as the DFT code divides it among the atoms, and another division would give other shares.", "zero_of_the_shifts": "The blank only adds HfO₂ to HfO₂, which should shift nothing, yet its vacuum step lies 0.26 ± 0.05 V from that of the stack with no layer, for an unknown cause. So the zero of these shifts is unsure by about that much, and those from the blank were mostly more negative than the measured ones.", "threshold_shift_of_all_cells_V": {"mean": -1.028, "standard_error": 0.078, "cells": 127, "mean_from_the_stack_with_no_layer": -0.762}, "r2SCAN": {"vacuum_step_hafnia_less_silica_eV": -0.679, "slab_gap_eV": 4.426, "highest_filled_state_shares": {"O": 0.94, "Si": 0.0, "Hf": 0.04, "Li": 0.01, "Na": 0.0}, "lowest_empty_state_shares": {"O": 0.4, "Si": 0.0, "Hf": 0.6, "Li": 0.0, "Na": 0.0}, "threshold_shift_V": -0.088, "largest_force_left_eV_per_angstrom": 0.117, "dopants": {"Li": {"effective_coordination_number": 2.92, "oxygen_bond_angstrom": 2.025, "share_of_its_oxygens_on_Si": 0.76, "share_of_its_oxygens_on_Hf": 0.35}, "Na": {"effective_coordination_number": 4.25, "oxygen_bond_angstrom": 2.337, "share_of_its_oxygens_on_Si": 0.56, "share_of_its_oxygens_on_Hf": 0.56}}, "Si_O_Si_bridges": 44, "oxygens_on_one_Si": 9, "O_O_bonds": 0}, "structure_from_the_learned_potentials": {"cell_angstrom": [10.5, 10.5, 28.0], "elements": "O Si Si O O Si Si O O Si O O O O O O Si Si O O O O O Si O O O O O Si O O Si Si Si O O O O O Si O Si O O Si O Si O O O O O O Si Si Si O Si O Si O O O O O Si Si Si O O O O O Hf O O O O O Hf O Hf O Hf O O O O Hf O O O O O Hf O Hf Hf O Hf O O Hf Hf O O O O Hf O O Hf O O Hf Hf O Hf Hf O Hf Hf O O O Hf O O O O Hf O Hf O O Hf Hf O O O O O O O Li Li Li O Li Li Li O Na Na O", "tags": "100010010110110111110011000011111010011100101100100110011100101100100111222212212121221211222221122221211212112212211212111111212112211222111111111111111111", "positions_angstrom": [[3.523, 4.266, 9.875], [0.858, 0.258, 6.786], [0.683, 7.931, 6.438], [0.767, 7.976, 8.068], [9.525, 4.828, 14.984], [5.648, 7.048, 6.693], [1.409, 3.101, 6.851], [4.281, 9.059, 11.856], [6.904, 7.275, 5.64], [1.81, 1.787, 12.4], [1.636, 5.693, 10.819], [8.52, 2.298, 8.314], [4.044, 1.915, 8.946], [6.58, 1.533, 10.016], [2.857, 6.079, 8.158], [2.617, 0.413, 12.789], [3.685, 3.119, 14.418], [5.097, 0.931, 9.754], [8.238, 1.973, 13.43], [2.175, 9.072, 10.108], [10.346, 3.455, 6.593], [1.143, 9.414, 5.904], [0.189, 1.551, 12.495], [8.622, 9.247, 10.66], [4.306, 6.373, 6.037], [8.108, 4.556, 7.092], [7.948, 8.412, 7.725], [8.141, 2.042, 5.84], [8.63, 10.459, 11.747], [7.67, 2.604, 9.667], [8.77, 7.844, 11.421], [3.153, 5.721, 13.167], [4.276, 0.094, 12.524], [8.178, 8.204, 6.104], [9.024, 1.479, 12.179], [1.36, 10.481, 8.309], [1.685, 6.778, 5.91], [1.988, 2.25, 10.816], [4.482, 1.049, 11.243], [3.776, 7.003, 10.412], [8.206, 0.493, 6.394], [6.148, 6.028, 7.841], [9.58, 6.091, 13.957], [6.993, 0.261, 7.489], [4.976, 3.36, 13.538], [3.058, 8.289, 11.17], [1.627, 2.932, 8.438], [8.802, 3.104, 6.917], [10.006, 9.528, 9.843], [5.395, 8.51, 7.422], [6.852, 3.969, 9.343], [8.886, 2.447, 10.79], [7.254, 9.151, 9.823], [9.749, 0.4, 6.908], [2.838, 5.842, 6.564], [2.872, 2.815, 9.549], [8.04, 6.371, 11.261], [8.895, 5.653, 12.514], [6.639, 9.308, 8.157], [1.596, 1.596, 6.218], [1.845, 6.212, 12.376], [2.412, 4.269, 6.278], [5.255, 0.27, 13.71], [5.207, 10.023, 9.086], [9.667, 7.594, 5.915], [8.064, 9.692, 5.399], [2.927, 5.765, 9.753], [0.899, 9.18, 9.159], [7.376, 5.182, 8.409], [8.28, 5.938, 9.617], [0.758, 6.046, 13.595], [6.486, 6.352, 11.589], [4.467, 6.457, 20.789], [4.136, 8.207, 22.6], [2.988, 9.957, 22.174], [6.945, 4.707, 22.554], [0.575, 3.037, 16.813], [9.39, 8.21, 22.597], [6.988, 9.961, 20.595], [8.39, 8.334, 18.758], [0.324, 1.207, 21.068], [3.502, 4.434, 15.476], [5.581, 4.706, 21.076], [5.817, 8.199, 18.871], [2.991, 2.957, 22.172], [1.693, 4.713, 22.55], [0.554, 9.821, 16.9], [6.994, 6.451, 20.593], [3.398, 6.364, 17.072], [4.535, 1.068, 17.062], [4.464, 2.957, 20.781], [4.462, 9.96, 20.79], [9.715, 6.461, 20.785], [1.692, 1.207, 22.54], [9.389, 4.713, 22.601], [1.855, 9.981, 18.397], [1.967, 7.833, 12.268], [8.244, 6.458, 22.177], [5.579, 1.21, 21.079], [9.387, 1.203, 22.596], [8.242, 2.958, 22.183], [3.506, 7.916, 15.186], [1.739, 2.961, 20.588], [1.689, 2.908, 18.477], [2.545, 6.255, 15.155], [6.994, 2.958, 20.596], [8.335, 9.497, 16.544], [9.715, 2.961, 20.792], [3.263, 9.946, 16.896], [7.218, 9.942, 18.299], [9.708, 9.958, 20.779], [6.948, 8.207, 22.546], [9.947, 4.752, 16.959], [1.739, 9.954, 20.587], [1.743, 6.457, 20.588], [7.056, 2.75, 18.513], [7.166, 6.633, 18.492], [4.133, 1.212, 22.6], [4.427, 8.246, 17.102], [2.991, 6.456, 22.175], [3.123, 4.417, 18.497], [4.708, 4.766, 17.309], [1.926, 6.473, 18.498], [9.282, 7.488, 14.71], [0.544, 4.814, 18.873], [0.6, 1.177, 18.983], [0.33, 4.712, 21.073], [5.742, 9.902, 16.862], [1.695, 8.209, 22.545], [8.39, 3.892, 17.722], [0.564, 8.086, 18.851], [8.242, 9.957, 22.176], [6.945, 1.212, 22.555], [9.722, 8.229, 17.099], [3.074, 8.222, 18.652], [4.135, 4.703, 22.595], [0.328, 8.211, 21.069], [5.577, 8.209, 21.076], [0.923, 6.43, 16.598], [5.738, 1.091, 18.908], [6.0, 4.764, 18.942], [8.239, 1.172, 18.263], [5.862, 6.476, 16.935], [5.604, 2.933, 17.032], [2.269, 2.918, 13.475], [5.782, 7.958, 10.837], [9.927, 0.981, 17.488], [5.238, 5.072, 12.588], [3.036, 1.419, 18.351], [6.294, 1.924, 13.617], [8.063, 8.95, 14.754], [0.137, 2.105, 9.73], [8.798, 6.398, 17.337], [10.075, 2.684, 14.593], [2.336, 9.985, 14.917], [3.638, 1.857, 15.444]]}, "structure_after_r2SCAN": {"cell_angstrom": [10.5, 10.5, 28.0], "elements": "O Si Si O O Si Si O O Si O O O O O O Si Si O O O O O Si O O O O O Si O O Si Si Si O O O O O Si O Si O O Si O Si O O O O O O Si Si Si O Si O Si O O O O O Si Si Si O O O O O Hf O O O O O Hf O Hf O Hf O O O O Hf O O O O O Hf O Hf Hf O Hf O O Hf Hf O O O O Hf O O Hf O O Hf Hf O Hf Hf O Hf Hf O O O Hf O O O O Hf O Hf O O Hf Hf O O O O O O O Li Li Li O Li Li Li O Na Na O", "tags": "100010010110110111110011000011111010011100101100100110011100101100100111222212212121221211222221122221211212112212211212111111212112211222111111111111111111", "positions_angstrom": [[3.409, 4.212, 9.949], [0.858, 0.258, 6.786], [0.683, 7.931, 6.438], [0.767, 7.976, 8.068], [9.266, 4.533, 14.724], [5.648, 7.048, 6.693], [1.409, 3.101, 6.851], [4.206, 8.916, 11.881], [6.904, 7.275, 5.64], [1.675, 1.544, 12.262], [1.406, 5.679, 10.611], [8.52, 2.298, 8.314], [4.032, 1.894, 8.966], [6.525, 1.536, 10.006], [2.857, 6.079, 8.158], [2.525, 0.22, 12.703], [3.449, 2.842, 14.182], [5.06, 0.891, 9.771], [8.159, 1.856, 13.376], [2.16, 9.062, 10.121], [10.346, 3.455, 6.593], [1.143, 9.414, 5.904], [0.078, 1.262, 12.357], [8.591, 9.146, 10.631], [4.306, 6.373, 6.037], [8.108, 4.556, 7.092], [7.948, 8.412, 7.725], [8.141, 2.042, 5.84], [8.474, 10.337, 11.713], [7.637, 2.584, 9.655], [8.731, 7.743, 11.393], [2.863, 5.468, 12.94], [4.206, -0.046, 12.527], [8.178, 8.204, 6.104], [8.911, 1.339, 12.118], [1.36, 10.481, 8.309], [1.685, 6.778, 5.91], [1.893, 2.042, 10.708], [4.436, 0.92, 11.252], [3.653, 6.906, 10.445], [8.206, 0.493, 6.394], [6.148, 6.028, 7.841], [9.315, 5.836, 13.779], [6.993, 0.261, 7.489], [4.754, 3.113, 13.328], [2.956, 8.196, 11.193], [1.627, 2.932, 8.438], [8.802, 3.104, 6.917], [9.988, 9.487, 9.848], [5.395, 8.51, 7.422], [6.852, 3.969, 9.343], [8.837, 2.349, 10.767], [7.225, 9.076, 9.794], [9.749, 0.4, 6.908], [2.838, 5.842, 6.564], [2.824, 2.747, 9.557], [7.916, 6.323, 11.147], [8.655, 5.446, 12.33], [6.639, 9.308, 8.157], [1.596, 1.596, 6.218], [1.595, 6.096, 12.198], [2.412, 4.269, 6.278], [5.212, 0.107, 13.696], [5.206, 9.999, 9.084], [9.667, 7.594, 5.915], [8.064, 9.692, 5.399], [2.815, 5.706, 9.727], [0.899, 9.18, 9.159], [7.376, 5.182, 8.409], [8.297, 5.944, 9.543], [0.476, 5.883, 13.374], [6.351, 6.358, 11.387], [4.012, 6.017, 20.464], [3.682, 7.766, 22.274], [2.534, 9.517, 21.849], [6.491, 4.267, 22.228], [0.15, 2.639, 16.515], [8.935, 7.77, 22.272], [6.534, 9.52, 20.269], [7.947, 7.91, 18.43], [-0.13, 0.767, 20.742], [3.203, 4.115, 15.22], [5.127, 4.266, 20.75], [5.39, 7.749, 18.557], [2.537, 2.516, 21.846], [1.239, 4.272, 22.225], [0.202, 9.377, 16.528], [6.54, 6.011, 20.267], [3.036, 5.988, 16.847], [4.158, 0.655, 16.712], [4.01, 2.517, 20.456], [4.008, 9.52, 20.464], [9.261, 6.02, 20.459], [1.237, 0.767, 22.215], [8.934, 4.272, 22.275], [1.447, 9.592, 18.059], [1.791, 7.723, 12.208], [7.79, 6.017, 21.852], [5.125, 0.769, 20.753], [8.932, 0.763, 22.27], [7.788, 2.518, 21.857], [3.141, 7.536, 14.929], [1.284, 2.521, 20.262], [1.274, 2.481, 18.166], [2.201, 5.886, 14.94], [6.54, 2.518, 20.27], [7.966, 9.176, 16.268], [9.26, 2.521, 20.466], [2.877, 9.551, 16.563], [6.809, 9.538, 18.0], [9.254, 9.517, 20.454], [6.493, 7.767, 22.22], [9.537, 4.366, 16.727], [1.284, 9.514, 20.261], [1.289, 6.017, 20.262], [6.643, 2.336, 18.206], [6.767, 6.189, 18.165], [3.679, 0.772, 22.274], [4.038, 7.862, 16.844], [2.536, 6.016, 21.85], [2.687, 3.989, 18.168], [4.317, 4.356, 17.038], [1.515, 6.084, 18.208], [8.976, 7.221, 14.538], [0.118, 4.4, 18.566], [0.168, 0.741, 18.641], [-0.125, 4.271, 20.747], [5.359, 9.476, 16.554], [1.241, 7.769, 22.219], [7.964, 3.592, 17.563], [0.124, 7.668, 18.529], [7.788, 9.516, 21.851], [6.49, 0.771, 22.229], [9.304, 7.841, 16.774], [2.638, 7.854, 18.357], [3.681, 4.263, 22.269], [-0.126, 7.771, 20.744], [5.122, 7.768, 20.75], [0.553, 6.012, 16.33], [5.306, 0.671, 18.578], [5.554, 4.341, 18.654], [7.826, 0.779, 17.962], [5.489, 6.034, 16.609], [5.236, 2.535, 16.706], [2.028, 2.75, 13.27], [5.659, 7.962, 10.719], [9.499, 0.568, 17.115], [4.993, 4.896, 12.406], [2.618, 1.019, 17.976], [6.21, 1.791, 13.582], [7.671, 8.67, 14.505], [0.051, 2.03, 9.663], [8.386, 6.015, 16.983], [10.146, 2.504, 14.34], [1.762, 9.437, 14.63], [3.297, 1.546, 15.138]]}, "run_times": ["melt and quench of 2 cells with the learned potential PET-MAD, 64 runs (156 atoms): 2,222 to 4,991 s each on 4 vCPUs (AMD EPYC, Intel Xeon).", "r²SCAN relaxation, 127 runs (156 atoms): 95 to 758 s each on 16 vCPUs (AMD EPYC, Intel Xeon).", "HSE06 single point, 4 runs (156 atoms): 324 to 595 s each on 16 vCPUs (AMD EPYC, Intel Xeon)."]}